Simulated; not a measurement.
{"formula": "Hf2NbSe6", "space_group": "C2/m", "property": "Bader charges", "method": {"name": "r²SCAN+rVV10, with Bader's analysis of the density", "program": "our DFT code", "known_error": "In our tests on over 100 crystals, our DFT code's and VASP's mean charges of an element differed by 0.01 e in the median, and by about 0.3 e at most, in perchlorates, where our DFT code's match a calculation with all the electrons."}, "notes": ["Sites are numbered by element in the order of the structure's list, and are given only where an element's atoms differ by 0.05 e or more.", "A Bader charge is not an oxidation state: in a salt it's usually smaller, and in an alloy it also counts how the atoms share the space.", "Our own script averages the atoms' charges, and gives any maximum of the density on a bond between two like atoms of a non-metal or metalloid to those atoms.", "Electrons between the atoms, as in an electride, count as an atom's unless the density has a maximum there.", "The values leave out spin–orbit coupling."], "caution": "The crystal's structure or ground state is in some doubt; see the notes after the results.", "structure": {"cell": {"a": 16.506, "b": 3.657, "c": 7.672, "beta": 106.51}, "sites": [["Hf", "4i", 0.3352, 0, 0.6693], ["Nb", "2a", 0, 0, 0], ["Se", "4i", 0.1648, 0, 0.0788], ["Se", "4i", 0.1661, 0, 0.5821], ["Se", "4i", 0.5025, 0, 0.7558]], "relaxed_in": "r²SCAN+rVV10", "starting_structure": "a calculated one from the Alexandria database"}, "values": {"mean_charges_e": {"Hf": 2.03, "Nb": 1.7, "Se": -0.96}, "charges_of_unlike_sites_e": {"Se1": -0.96, "Se2": -1.03, "Se3": -0.89}, "mean_basin_volumes_Å3": {"Hf": 12.9, "Nb": 13.7, "Se": 30.4}}, "ground_state": {"method": "r²SCAN+rVV10", "program": "our DFT code", "energy_above_hull_meV_per_atom": 59, "magnetic_order": "antiferromagnetic", "kind_of_order_is_decided_in_this_method": false}, "notes_on_the_results": {"notes": ["The remaining notes are on the crystal's structure and ground state.", "The magnetic order is undecided, since the lowest states are too close to rank with confidence. DFT often gives a metal weak moments that the real one lacks, so this one's may not be real."]}, "run_times": {"this_property": ["Our DFT code, r²SCAN+rVV10 single point with Bader charges (18 atoms, 240 k-points, spin-polarised): 94 s on 16 vCPUs (AMD EPYC)."]}}